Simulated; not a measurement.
{"formula": "Pd4AuBi", "space_group": "C2/m", "property": "relaxed structure and formation energy", "method": {"name": "r²SCAN", "program": "dft", "known_error": "On alloys and other crystals with few anions or none in our tests, it missed measured formation enthalpies by 0.05 eV per atom and volumes by 1.5% on average. Its competing phases and elements may have used any of our builds. Put on one zero, their energies agreed within 0.13 meV per atom in nine of ten, but about one magnetic run in fifty ended in another state."}, "notes": ["A learned potential took the relaxation's first steps, and DFT finished it. No distortion of lower symmetry was looked for, except any that an order of spins or orbitals brings, so the crystal may be unstable against one.", "The values with spin–orbit coupling rest on a further run, with no atom moved. All the others leave it out. In our tests on four compounds of Pb, formation energies lay 0.12 eV per atom below measured enthalpies on average without the coupling, and 0.03 below with it.", "The hull is built from a list of measured and predicted phases of these elements, in the same method. Most of those were relaxed by a learned potential and then loosely by DFT, which in a few left the potential's cell as it was.", "In our tests the cohesive energies of 22 transition metals missed by 0.4 eV per atom on average, and a compound carries its elements' errors in proportion.", "Without spin–orbit coupling, which lowers free atoms of Tl, Pb, Bi and Po, the cohesive energy is too high.", "The states at the Fermi level are averaged over about 0.1 eV.", "A label such as Pd1 counts that element's sites, in the structure's order.", "The formation energy is relative to fcc Pd (ferromagnetic in r²SCAN, unlike the real metal; the moments lower that metal by about 10 meV per Pd atom), fcc Au and rhombohedral Bi."], "structure": {"cell": {"a": 9.006, "b": 4.042, "c": 5.906, "beta": 109.45}, "sites": [["Pd", "4i", 0.3307, 0, 0.1602], ["Pd", "4i", 0.3339, 0, 0.673], ["Au", "2a", 0, 0, 0], ["Bi", "2c", 0, 0, 0.5]], "relaxed_in": "r²SCAN", "before_relaxation": {"source": "a calculated one from the Alexandria database", "space_group": "C2/m", "cell": {"a": 9.109, "b": 4.083, "c": 5.952, "beta": 109.56}, "sites": [["Pd", "4i", 0.3305, 0, 0.1601], ["Pd", "4i", 0.3334, 0, 0.6732], ["Au", "2a", 0, 0, 0], ["Bi", "2c", 0, 0, 0.5]]}}, "values": {"formation_energy_eV_per_atom": -0.172, "energy_above_hull_meV_per_atom": 34, "cohesive_energy_eV_per_atom": 3.86, "band_gap_eV": 0.0, "states_at_fermi_level_per_eV_per_atom": 0.41, "unenhanced_sommerfeld_coefficient_mJ_per_K2_per_mol_of_atoms": 0.97, "density_g_per_cm3": 13.62, "volume_Å3_per_atom": 16.89, "magnetic_order": "none", "formation_energy_with_spin_orbit_eV_per_atom": -0.134, "band_gap_with_spin_orbit_eV": 0.0, "states_at_fermi_level_with_spin_orbit_per_eV_per_atom": 0.45, "dimensions_of_bonding": 3, "is_polar": false, "nearest_neighbours_Å": {"Pd–Au": 2.81, "Pd–Bi": 2.84}, "neighbours": {"Pd1": "3 Au (1 at 2.81 and 2 at 2.87 Å), 7 Pd at 2.82 to 3.02 Å and 2 Bi at 2.90 Å [cuboctahedron]", "Pd2": "3 Bi (1 at 2.84 and 2 at 2.90 Å), 7 Pd at 2.85 to 3.02 Å and 2 Au at 2.85 Å [cuboctahedron]", "Au": "10 Pd (2 at 2.81, 4 at 2.85 and 4 at 2.87 Å) and 2 Bi at 2.95 Å [cuboctahedron]", "Bi": "10 Pd (2 at 2.84 and 8 at 2.90 Å) and 2 Au at 2.95 Å [cuboctahedron]"}, "lowest_mixture_of_other_formulas": [{"formula": "Pd5Au2Bi", "space_group": "I4/mmm", "share_of_atoms": 0.606, "formation_energy_eV_per_atom": -0.19, "structure_is_from": "Alexandria"}, {"formula": "Pd5Bi2", "space_group": "C2/m", "share_of_atoms": 0.212, "formation_energy_eV_per_atom": -0.256, "structure_is_from": "the Materials Project"}, {"formula": "Pd9AuBi2", "space_group": "P4/mmm", "share_of_atoms": 0.182, "formation_energy_eV_per_atom": -0.2, "structure_is_from": "Alexandria"}], "energy_above_that_mixture_meV_per_atom": 34}, "notes_on_the_results": {"notes": ["Another structure of this formula, one from Alexandria in space group C2/m too but with its atoms arranged differently, lies 7 meV per atom below the crystal. That structure has a formation energy of −0.179 eV per atom and 16.9 Å³ per atom, and is listed with 6 atoms in its primitive cell. On its own mesh of k-points, that structure's gap is zero in r²SCAN.", "No lower state came from starting with parallel spins."]}, "run_times": {"relaxation_and_ground_state": ["The learned potential PET-MAD, first guess at the structure, which DFT may not use (6 atoms): 11 s on 4 vCPUs (AMD EPYC).", "r²SCAN single point, 5 runs (6 atoms): from 10 s (100 k-points, spin-polarised) to 34 s (972 k-points) on 4 vCPUs, summing to 88 s.", "r²SCAN relaxation (6 atoms, 400 k-points, 6 steps): 10 s on 16 vCPUs (AMD EPYC).", "r²SCAN single point with band energies (6 atoms, 480 k-points, bands at 577 k-points): 13 s on 16 vCPUs (AMD EPYC).", "r²SCAN single point with density of states (6 atoms, 240 k-points, 1,920-point k-mesh for the density of states): 9 s on 16 vCPUs (AMD EPYC).", "r²SCAN+SOC single point with density of states (6 atoms, 240 k-points, 1,920-point k-mesh for the density of states): 39 s on 16 vCPUs (AMD EPYC).", "Together these used 26 vCPU-minutes."]}}